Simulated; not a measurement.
{"formula": "KLi4Pd3F12", "space_group": "Im-3", "property": "plasma frequency and Fermi velocity", "method": {"name": "r²SCAN", "program": "The DFT code and BoltzTraP2 26.3.1", "known_error": "In our tests on 28 metals, its plasma frequencies missed the measured ones by 13% in the median and were mostly too high, most of all in the magnets Fe and FeSn, at 1.7 and 2.6 times the measured."}, "notes": ["BoltzTraP2 interpolated the bands from 148 irreducible k-points. The sums over the Fermi surface are at 300 K, without spin–orbit coupling. The plasma frequency is Drude's, unscreened. All electrons are taken to have one mean free path λ, which isn't calculated. Correlations that make electrons heavier are left out.", "These are the figures of the magnetic order that is given, and can change much with that order.", "The remaining notes are on the crystal's structure and ground state.", "Without a U, r²SCAN can turn an insulating oxide or halide with moments into a metal.", "r²SCAN can give a metal moments that are too large, or that the real one lacks, and can choose the wrong order."], "caution": "The crystal's structure or ground state is in some doubt; see the notes after the results.", "structure": {"cell": {"a": 7.616}, "sites": [["K", "2a", 0, 0, 0], ["Li", "8c", 0.25, 0.25, 0.25], ["Pd", "6b", 0, 0.5, 0.5], ["F", "24g", 0, 0.1792, 0.3124]], "relaxed_in": "r²SCAN", "starting_structure": "a calculated one from the Alexandria database"}, "values": {"plasma_frequency_eV": 0.45, "rms_fermi_velocity_1e5_m_per_s": 0.35, "resistivity_times_mean_free_path_1e-16_ohm_m2": 109, "spin_polarisation_of_current_percent": -100}, "ground_state": {"method": "r²SCAN", "program": "dft", "energy_above_hull_meV_per_atom": 7, "magnetic_order": "ferromagnetic", "kind_of_order_is_decided_in_this_method": false}, "notes_on_the_results": {"notes": ["The mean plasma frequency is 0.00 eV for the majority spin and 0.45 eV for the minority spin, which add in squares. In these sums the two spins have 0.00 and 0.70 states per eV and atom. With one relaxation time, the current's spin polarisation is 100%, in favour of the minority spin.", "The remaining notes are on the crystal's structure and ground state.", "The magnetic order is undecided, since the lowest states are too close to rank with confidence.", "The ground state's Fermi level lies less than 0.1 eV above a gap of about 0.3 eV, with 2 electrons between them for every 20 atoms, and about 0.2 eV below a gap of about 1.6 eV, with 1 hole between them for every 20 atoms. A functional without exact exchange, or a high symmetry, can spread out a carrier that the real crystal traps."]}, "run_times": {"this_property": ["r²SCAN single point with band energies, 5 runs (20 atoms, 8×8×8 k-mesh, spin-polarised): from 6 s (bands at 24 k-points) to 55 s (bands at 320 k-points) on 16 vCPUs, summing to 2.2 min.", "BoltzTraP2, band interpolation and Boltzmann transport, 3 runs (20 atoms, 4 bands): from 3 s (24 irreducible k-points) to 3 s (148 irreducible k-points) on 4 vCPUs (Intel Xeon), summing to 9 s.", "Together these used 36 vCPU-minutes."]}}